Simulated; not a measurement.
{"formula": "SmEr3S6", "space_group": "P2_1/m", "property": "electronic permittivity and Born charges", "method": {"name": "HSE06 perturbation theory, with the ions held, on the structure from r²SCAN", "program": "our DFT code", "known_error": "In our tests of HSE06 on 19 crystals without moments, the electronic permittivity was typically 2% from the measured one, and at worst 35% too low, but no tested crystal had 4f in the core."}, "notes": ["The indices and the reflectance, at normal incidence, hold well below the gap and above the vibrations, and the polarisability is by Clausius and Mossotti's relation. A single permittivity is a mean over directions, and the single index and the reflectance follow from the mean electronic permittivity. The principal indices are listed lowest first, and the birefringence is their spread.", "Tensors have x along a and y in the plane of a and b, and a Born tensor is that of the atom at its site's listed position, with a row for each direction of the field. An element's sites are numbered in the structure's order.", "The structure's stability wasn't tested in HSE06.", "The remaining notes are on the crystal's structure and ground state.", "Sm and Er are calculated as trivalent, with their 4f electrons held in the core, so those moments and levels are left out. Their PAW files are pslibrary's, regenerated with an added f projector that was set by agreement with VASP.", "Sm's empty 4f level may really lie below the conduction band, and narrow the gap.", "The gap in r²SCAN is typically 20 to 30% too narrow, by our tests."], "caution": "Some of these results are doubtful; see the notes after them.", "structure": {"cell": {"a": 10.965, "b": 3.933, "c": 11.23, "beta": 108.84}, "sites": [["Sm", "2e", 0.0475, 0.25, 0.1938], ["Er", "2e", 0.1613, 0.25, 0.5858], ["Er", "2e", 0.4384, 0.25, 0.3324], ["Er", "2e", 0.681, 0.25, 0.0023], ["S", "2e", 0.1159, 0.25, 0.9633], ["S", "2e", 0.3955, 0.25, 0.56], ["S", "2e", 0.4775, 0.25, 0.1122], ["S", "2e", 0.738, 0.25, 0.7733], ["S", "2e", 0.8046, 0.25, 0.2511], ["S", "2e", 0.9183, 0.25, 0.5949]], "relaxed_in": "r²SCAN", "starting_structure": "a calculated one from the Materials Project"}, "values": {"electronic_permittivity": 6.06, "refractive_index": 2.46, "principal_refractive_indices": [2.436, 2.469, 2.477], "birefringence": 0.04, "reflectance_below_the_gap": 0.178, "electronic_polarisability_Å3_per_formula_unit": 34.3, "electronic_permittivity_tensor": [[5.96, 0, -0.06], [0, 6.1, 0], [-0.06, 0, 6.11]], "born_charges_e": [{"site": "Sm", "mean": 3.85, "tensor": [[3.72, 0, -0.19], [0, 4.02, 0], [-0.35, 0, 3.82]]}, {"site": "Er1", "mean": 3.86, "tensor": [[3.84, 0, -0.27], [0, 4.23, 0], [-0.08, 0, 3.51]]}, {"site": "Er2", "mean": 3.89, "tensor": [[3.07, 0, 0.34], [0, 4.11, 0], [0.13, 0, 4.49]]}, {"site": "Er3", "mean": 3.71, "tensor": [[3.89, 0, 0.11], [0, 3.55, 0], [0.39, 0, 3.69]]}, {"site": "S1", "mean": -2.5, "tensor": [[-2.3, 0, -0.32], [0, -2.92, 0], [-0.33, 0, -2.28]]}, {"site": "S2", "mean": -2.65, "tensor": [[-3.15, 0, -0.06], [0, -2.35, 0], [-0.04, 0, -2.46]]}, {"site": "S3", "mean": -2.45, "tensor": [[-2.57, 0, 0.42], [0, -2.25, 0], [0.26, 0, -2.52]]}, {"site": "S4", "mean": -2.59, "tensor": [[-2.73, 0, -0.43], [0, -2.99, 0], [-0.21, 0, -2.05]]}, {"site": "S5", "mean": -2.52, "tensor": [[-1.85, 0, 0.2], [0, -2.49, 0], [0.24, 0, -3.22]]}, {"site": "S6", "mean": -2.6, "tensor": [[-1.91, 0, 0.2], [0, -2.9, 0], [0, 0, -2.98]]}]}, "ground_state": {"method": "r²SCAN", "program": "our DFT code", "energy_above_hull_meV_per_atom": 0, "magnetic_order_without_4f_moments": "none"}, "notes_on_the_results": {"notes": ["The field's k-mesh was a little too coarse. So HSE06's response is corrected by two thirds of the change that r²SCAN shows from that mesh to a converged one, since HSE06's electronic permittivity changed by about that share in our tests. Uncorrected, the mean electronic permittivity is 5.98.", "Where the gap without exact exchange is narrow or closed, as it is here, HSE06's electronic permittivity can be far off."]}, "run_times": {"this_property": ["Our DFT code, HSE06 single point (20 atoms, 18 k-points): 4.1 min on 16 vCPUs (AMD EPYC).", "Our DFT code, HSE06 DFPT permittivity and Born charges with their ground state (20 atoms, 18 k-points): 22 min on 32 vCPUs (AMD EPYC).", "Our DFT code, r²SCAN DFPT permittivity and Born charges with their ground state, 2 runs (20 atoms): 92 s (18 k-points) and 8.6 min (48 k-points, 336-point k-mesh for the field's response in a reduced basis) on 16 vCPUs (AMD EPYC).", "Together these used 16 vCPU-hours."]}}